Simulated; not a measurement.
{"formula": "ScZrSe", "space_group": "Cmcm", "property": "band gap", "method": {"name": "HSE06, without phonons or spin–orbit coupling", "program": "dft", "known_error": "In our tests HSE06 closed several narrow gaps, of up to 0.3 eV, and an optical one of 0.75 eV. A zero can also be false where the real crystal has a lower symmetry."}, "notes": ["The calculation keeps the crystal's symmetry, so it could miss a gap that needs orbitals or charges to order, or atoms to pair."], "structure": {"cell": {"a": 3.54, "b": 13.897, "c": 5.335}, "sites": [["Sc", "4c", 0, 0.1547, 0.25], ["Zr", "4c", 0, 0.4585, 0.25], ["Se", "4c", 0, 0.8079, 0.25]], "relaxed_in": "r²SCAN", "starting_structure": "a calculated one from the Alexandria database"}, "values": {"band_gap_eV": 0.0}, "ground_state": {"method": "r²SCAN", "program": "dft", "energy_above_hull_meV_per_atom": 80, "band_gap_eV": 0.0, "magnetic_order": "none"}, "run_times": {"this_property": ["HSE06 single point with band energies (6 atoms, 135 k-points, bands at 13 k-points): 10 s on 16 vCPUs (AMD EPYC)."]}}